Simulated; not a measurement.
{"formula": "VCuSi2", "space_group": "P4/nmm", "property": "plasma frequency and Fermi velocity", "method": {"name": "r²SCAN", "program": "The DFT code and BoltzTraP2 26.3.1", "known_error": "In our tests on 28 metals, its plasma frequencies missed the measured ones by 13% in the median and were mostly too high, most of all in the magnets Fe and FeSn, at 1.7 and 2.6 times the measured."}, "notes": ["BoltzTraP2 interpolated the bands from 9338 irreducible k-points. The sums over the Fermi surface are at 300 K, without spin–orbit coupling. The plasma frequency is Drude's, unscreened. All electrons are taken to have one mean free path λ, which isn't calculated. Correlations that make electrons heavier are left out."], "structure": {"origin_choice": 2, "cell": {"a": 3.472, "c": 8.308}, "sites": [["V", "2c", 0.25, 0.25, 0.2785], ["Cu", "2a", 0.75, 0.25, 0], ["Si", "2b", 0.75, 0.25, 0.5], ["Si", "2c", 0.25, 0.25, 0.802]], "relaxed_in": "r²SCAN", "starting_structure": "a calculated one from the Open Quantum Materials Database"}, "values": {"plasma_frequency_eV": 1.57, "rms_fermi_velocity_1e5_m_per_s": 2.49, "resistivity_times_mean_free_path_1e-16_ohm_m2": 61.4, "lowest_plasma_frequency_eV": 1.47, "highest_plasma_frequency_eV": 1.76, "resistivity_times_mean_free_path_along_best_axis_1e-16_ohm_m2": 53.3, "resistivity_times_mean_free_path_along_worst_axis_1e-16_ohm_m2": 66.4}, "ground_state": {"method": "r²SCAN", "program": "dft", "energy_above_hull_meV_per_atom": 32, "magnetic_order": "none"}, "notes_on_the_results": {"notes": ["The plasma frequency is 1.47 eV in the ab plane and 1.76 along c, with a root mean square of 1.57. On their own k-mesh, these sums have 0.19 states per eV and atom at the Fermi level.", "The resistivity times λ is 66.4 × 10⁻¹⁶ Ω m² in the ab plane and 53.3 along c, with a harmonic mean of 61.4."]}, "run_times": {"this_property": ["r²SCAN single point with band energies, 2 runs (8 atoms, 432 k-points): 11 s (bands at 84 k-points) and 15 s (bands at 198 k-points) on 4 vCPUs (AMD EPYC).", "r²SCAN single point with band energies, 14 runs (8 atoms, 432 k-points): from 7 s (bands at 320 k-points) to 20 s (bands at 1,867 k-points) on 16 vCPUs (AMD EPYC), summing to 3.1 min.", "BoltzTraP2, band interpolation and Boltzmann transport, 4 runs (8 atoms, 4 bands): from 3 s (198 irreducible k-points) to 14 s (1,260 irreducible k-points) on 4 vCPUs (AMD EPYC), summing to 25 s.", "BoltzTraP2, band interpolation and Boltzmann transport, 2 runs (8 atoms, 4 bands): 70 s (3,410 irreducible k-points) and 17 min (9,338 irreducible k-points) on 32 vCPUs (AMD EPYC).", "Together these used 10 vCPU-hours."]}}